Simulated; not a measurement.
{"property": "XPS core-level shifts at a defect", "host": "cubic BN", "formula": "BN", "space_group": "F-43m", "defect": "O on a site of N", "symbol": "O_N(+1)", "charge": 1, "series": ["Core-level shifts of the host's atoms around a guest on a site of N in cubic BN"], "method": "Every value is calculated by DFT, and not measured, in the plane-wave PAW program VASP 6.6.1. The cell has 216 sites, on a lattice from r²SCAN in our DFT code, with one mean-value k-point, a cutoff of 410 eV and the PAW files B_GW, N and O. The start is the lowest state of this charge in an earlier search of many sites, shapes and spins, in r²SCAN and HSE06. Its relaxation is in the meta-GGA r²SCAN, as a closed shell. That state's bonds, charges and core levels are used to choose at most three atoms, within 5.5 Å of the defect. On that structure, r²SCAN, the screened hybrid HSE06 and the GGA PBEsol give each one's binding energy as the difference of two total energies (ΔSCF), without and with a whole core hole. Its electron leaves the cell, the valence electrons relax, and the atoms and the other core electrons are held. The hole has no spin, and there is no spin–orbit coupling. Such an energy holds a constant of the PAW file, so only its shift is given, from a reference in the same supercell. Our own code aligns each cell with the perfect one by its far atoms' core levels, and takes out the potential of a charged defect's images, as Kumagai and Oba's point charges (Phys. Rev. B 89, 195205) in the crystal's calculated static permittivity. Bader charges are from critic2, with the smooth valence density summed in the whole density's basins, so they can differ from all-electron ones. The warm-ups start from neutral atoms' density, which in a charged cell draws a harmless warning from VASP's mixer (BRMIX).", "definitions": "A positive shift is to a higher binding energy. It's that between two peaks of one sample, with one Fermi level, in the limit of few defects. A defect that moves the Fermi level also moves all the peaks together, which isn't counted. A charged defect's own potential is counted, with no screening by free carriers or by a nearby defect of the other sign. The initial-state part is from the Kohn–Sham core level in the ground state, and the screening part is the rest, which is negative where the electrons screen the hole better than at the reference. The final state is the one that an SCF with a closed shell reached, and there are no satellites, widths or intensities. Few atoms lie beside a dilute defect, so a shift doesn't show that its peak could be seen. A small v is a vacancy.", "lab_check": "This method missed its lab check, whose mark was a mean miss of 25%. On 36 shifts of a host's atom with one or two known bonds changed, r²SCAN's mean miss was 0.63 eV, or 56% of the measured shifts' mean size (59% in HSE06 and 52% in PBEsol). Of the 34 that were measured at 0.3 eV or more, it gave 33 the right sign and 1 almost no shift, but it gave the smaller shift of Si–H in silicon the wrong sign. All are lines of O, C, Si, Ge or As, so no metal's line was checked, and none was measured at a lone defect in a bulk crystal. They are of the same bond at a surface, at an interface or in a film, where its strain, screening and charge differ. Our shift was too large in 13 of the 14 where our defect was charged (mostly O–H), and too small in 15 of the 22 where it was neutral. On 6 shifts between two forms of a guest, mostly in heavily doped or implanted samples, r²SCAN's mean miss was 2.55 eV (89%), with every sign right. Most of that miss is from two shifts in SiO₂ between forms of opposite charge, which it made about 2.5 times too large.", "known_error": "In our tests in r²SCAN, a cell about twice as large moved 35 shifts at 16 charged defects by a mean 0.02 eV (1.5% of their mean size) and at most 0.08, and 12 shifts at 6 neutral ones by a mean 0.04 eV (6%) and at most 0.15, at a deep defect in silicon. A cutoff of 600 eV with harder PAW files for the light elements moved 20 shifts by a mean 0.01 eV (0.7%). Like atoms' core levels in the perfect cells differ by up to 0.04 eV, and mostly by under 0.01, so a shift of under 0.1 eV means little. Searching 61 defects again, with three times the random moves, found a lower state at 7 of their 183 stable charges (4%).", "notes": ["O's own line isn't given, as this defect is the reference for O's other forms in this crystal.", "In our test on one pair of gas molecules, the frozen core of this PAW file for B made the B 1s shift 7% larger than all-electron ΔSCF's in PySCF."], "lines": [{"line": "B 1s", "atom": "B2", "which": "the B whose bonds the defect changes most, or one of several such, which is on or near a site of its own, 1.6 Å from the nearest part of the defect", "neighbours_in_r²SCAN": "3 N at 1.53 Å and 1 O at 1.65 Å", "Bader_charge_in_r²SCAN_e": 2.23, "against": "the line of B in the perfect crystal", "shift_eV": {"r²SCAN": 1.66, "HSE06": 1.71, "PBEsol": 1.63}, "agreement_between_methods": "The three methods agree on the sign. They span 0.08 eV, or 5% of their mean size.", "parts_in_r²SCAN_eV": {"initial_state": 1.57, "screening": 0.09}, "alignment_and_images_included_in_r²SCAN_eV": 0.51, "reference_sites_in_r²SCAN": [{"neighbours": "4 N at 1.56 Å", "Bader_charge_e": 2.19}]}, {"line": "N 1s", "atom": "N17", "which": "of the N at and around the defect, the one with the largest initial-state shift, which is on or near a site of its own, 2.5 Å from the nearest part of the defect", "neighbours_in_r²SCAN": "4 B at 1.53 to 1.58 Å", "Bader_charge_in_r²SCAN_e": -2.2, "against": "the line of N in the perfect crystal", "shift_eV": {"r²SCAN": 0.82, "HSE06": 0.82, "PBEsol": 0.81}, "agreement_between_methods": "The three methods agree on the sign. They span 0.01 eV, or 1% of their mean size.", "parts_in_r²SCAN_eV": {"initial_state": 0.8, "screening": 0.02}, "alignment_and_images_included_in_r²SCAN_eV": 0.5, "reference_sites_in_r²SCAN": [{"neighbours": "4 B at 1.56 Å", "Bader_charge_e": -2.19}]}], "structure_in_r²SCAN": {"shape": "One O lies on a 4-fold site of N, with 4 B at 1.65 Å.", "largest_force_eV_per_Å": 0.01, "triplet_above_the_closed_shell_at_this_structure_and_k_point_eV": 5.36, "nearest_and_most_shifted_atoms": {"columns": "atom, x, y and z (Å from the defect's middle), Bader charge (e), and initial-state shift (eV; B 1s and N 1s) from its own site in the perfect crystal, or for one of the defect's own atoms from its reference", "rows": ["O1 0.000 0.000 0.000 -1.56 –", "B2 -0.951 -0.951 -0.951 +2.23 +1.57", "B3 0.951 -0.951 0.951 +2.23 +1.57", "B4 -0.951 0.951 0.951 +2.23 +1.57", "B5 0.952 0.952 -0.951 +2.23 +1.57", "N6 -1.799 -0.003 -1.799 -2.20 +0.80", "N7 -1.799 0.003 1.799 -2.20 +0.80", "N8 0.003 -1.799 1.799 -2.20 +0.80", "N9 -0.003 1.799 1.799 -2.20 +0.80", "N10 1.799 -0.003 1.799 -2.20 +0.80", "N11 -1.799 -1.799 -0.003 -2.20 +0.80", "N12 -1.799 1.799 0.003 -2.20 +0.80", "N13 1.799 -1.799 0.003 -2.20 +0.80", "N14 1.799 1.799 -0.003 -2.20 +0.80", "N15 -0.003 -1.799 -1.799 -2.20 +0.80", "N16 0.003 1.799 -1.799 -2.20 +0.80", "N17 1.799 0.003 -1.799 -2.20 +0.80"]}, "primitive_cell_Å": ["1.8049 -1.8049 0.0000", "-1.8049 0.0000 -1.8049", "1.8049 1.8049 0.0000"], "supercell_matrix": [[-3, 0, 3], [-3, 0, -3], [-3, -6, -3]], "nearest_image_Å": 10.8}, "run_times": ["r²SCAN relaxation in VASP, with core levels and a triplet's single point (216 atoms): 316 s on 16 vCPUs (AMD EPYC).", "r²SCAN relaxation of the perfect cell in VASP, with core levels (216 atoms): 154 s on 16 vCPUs (AMD EPYC).", "r²SCAN single point in VASP, and its Bader charges in critic2, 2 runs (216 atoms): 168 s each on 16 vCPUs (AMD EPYC, Intel Xeon).", "r²SCAN single points without a core hole and with each, in VASP, from a semilocal warm-up, 3 runs (216 atoms): 161 to 576 s each on 16 vCPUs (AMD EPYC).", "HSE06 single point without a core hole, in VASP, from a semilocal warm-up, 2 runs (216 atoms): 468 to 555 s each on 16 vCPUs (AMD EPYC, Intel Xeon).", "HSE06 single point with a core hole, in VASP, from a semilocal warm-up, 4 runs (216 atoms): 319 to 554 s each on 16 vCPUs (AMD EPYC, Intel Xeon).", "PBEsol single points without a core hole and with each, in VASP, from a semilocal warm-up, 3 runs (216 atoms): 101 to 207 s each on 16 vCPUs (AMD EPYC).", "PBEsol single point without a core hole, in VASP, from a semilocal warm-up (216 atoms): 150 s on 16 vCPUs (AMD EPYC)."]}